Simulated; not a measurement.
{"formula": "Tl3AgPu2Se6", "space_group": "C2/m", "property": "electric field gradients and quadrupole couplings", "method": {"name": "r²SCAN+rVV10", "program": "dft", "known_error": "In our tests on 74 crystals, none a known magnet or with a U, 83 quadrupole couplings lay typically 10% from the measured ones, but small ones can be far off, and in four salts with nearly degenerate d orbitals Fe's Mössbauer splittings were mostly 1.6 to 3 times too large."}, "notes": ["The gradients are for atoms at rest. Vzz is the tensor's principal value of largest size. A site's number counts its element's sites in the structure's order.", "Spin–orbit coupling is left out, which can move the gradients at and beside Tl and Pu. In our tests it moved some heavy elements' by next to nothing, and Bi's in Bi₂Se₃ by over half.", "We haven't compared a gradient at Tl1 and Tl2 with measurement, so the known error doesn't cover it.", "The gradients are those of the magnetic state, whose order, uneven filling of the orbitals or slight distortion can give a site a gradient or an asymmetry that the structure's symmetry forbids. Where it makes a site's atoms differ, the largest is given.", "The remaining notes are on the crystal's structure and ground state.", "A partly filled 5f shell has several states in r²SCAN, and a calculation can end in one that is up to 0.1 eV per atom above the lowest, with another gap and another ranking of the magnetic orders.", "r²SCAN puts the filled 5f levels of plutonium too high and the empty ones too low, so the real gap may be much wider than r²SCAN's.", "The ground state's band edges weren't searched for again with spin–orbit coupling, so its gap with that may be too wide. The ground state's two gaps alone don't show whether spin–orbit coupling has inverted the bands.", "With spin–orbit coupling a gap in r²SCAN+rVV10 is usually too narrow, unless the bands are inverted, so it needn't be nearer the real one than the gap without.", "r²SCAN+rVV10 can choose the wrong magnetic order, or give one to a crystal that really has none."], "caution": "Some of these results are doubtful; see the notes after them.", "values": {"sites": {"Tl1": {"Vzz_1e21_V_per_m2": -7.9, "asymmetry": 0.28}, "Tl2": {"Vzz_1e21_V_per_m2": -6.31, "asymmetry": 0.47}, "Ag": {"Vzz_1e21_V_per_m2": 1.95, "asymmetry": 0.71, "Vzz_axis": "at 71° to its shortest bond (to Se)"}, "Pu": {"Vzz_1e21_V_per_m2": null}, "Se1": {"Vzz_1e21_V_per_m2": 8.75, "asymmetry": 0.79}, "Se2": {"Vzz_1e21_V_per_m2": 8.37, "asymmetry": 0.88}}}, "structure": {"cell": {"a": 7.202, "b": 12.502, "c": 7.852, "beta": 107.54}, "sites": [["Tl", "2a", 0, 0, 0], ["Tl", "4g", 0, 0.3379, 0], ["Ag", "2d", 0, 0.5, 0.5], ["Pu", "4h", 0, 0.1675, 0.5], ["Se", "4i", 0.2286, 0, 0.6991], ["Se", "8j", 0.2406, 0.3286, 0.7092]], "relaxed_in": "r²SCAN+rVV10", "starting_structure": "a calculated one from the Alexandria database"}, "ground_state": {"method": "r²SCAN+rVV10", "program": "dft", "energy_above_hull_meV_per_atom": 40, "magnetic_order": "antiferromagnetic"}, "notes_on_the_results": {"notes": ["In 10²¹ V/m², Vzz comes out as +10.5 (asymmetry 0.02) at Pu. That isn't given as a value, since the f shell may be partly filled, and this calculation can't be relied on for which of its orbitals are filled.", "By Löwdin's projections, Ag's d orbitals hold 9.87 electrons, and dxy + dx²−y² − (dxz + dyz)/2 − dz² is 0.00, with z along the axis of Vzz. These counts move charge from anions to cations, so they compare only between sites with like neighbours, and to about 0.03 electron. A positive imbalance makes Vzz more positive, but uneven p orbitals, which aren't counted, often outweigh it.", "Where the asymmetry is near 1, Vzz's sign and axis say little.", "The remaining notes are on the crystal's structure and ground state.", "The ground state's moments on plutonium are the spins alone, without the orbital moments that spin–orbit coupling brings. The real moments on plutonium, and their order, may be quite different, or they may vanish."]}, "run_times": {"this_property": ["r²SCAN+rVV10 single point with electric field gradients (24 atoms, 60 k-points, spin-polarised): 89 s on 16 vCPUs (AMD EPYC).", "r²SCAN+rVV10 single point (24 atoms, 60 k-points, spin-polarised): 3.9 min on 16 vCPUs (Intel Xeon).", "Together these used 86 vCPU-minutes."]}}